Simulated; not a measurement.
{"formula": "BaZr(BO3)2", "space_group": "R-3", "property": "core-level binding energy in X-ray photoemission", "of": {"line": "O 1s"}, "method": {"name": "HSE06 without the valence electrons' spin–orbit coupling, with a core electron taken out of one atom in a supercell of 80 atoms, and the valence electrons relaxed (ΔSCF)", "program": "dft", "known_error": "In our tests without moments, this calculation in HSE06 missed 25 measured lines of B to Ti by 0.45 eV on average, mostly on the low side."}, "notes": ["The hole leaves the supercell charged. The DFT code adds 0.61 eV for its periodic images, with the electrons' permittivity of 2.9 to 3.4 that it gives in r²SCAN.", "Counted from the valence band's top, an energy tells as much of that top as of the atom's charge, and a spectrum that is counted from the Fermi level would lie higher.", "The energies are the calculation's own, with no measured line to set their scale. In the supercell, the DFT code's search for a lower state of the electrons was off. Satellites, vibrations and surfaces are left out.", "The remaining notes are on the crystal's structure and ground state.", "The gap in r²SCAN is typically 20 to 30% too narrow, by our tests."], "structure": {"cell": {"a": 5.182, "c": 16.957}, "sites": [["Ba", "3a", 0, 0, 0], ["Zr", "3b", 0, 0, 0.5], ["B", "6c", 0, 0, 0.2384], ["O", "18f", 0.0345, 0.4619, 0.9066]], "relaxed_in": "r²SCAN", "starting_structure": "a calculated one from the Alexandria database"}, "values": {"binding_energy_from_the_valence_band_top_eV": 527.35, "counted_from": "the valence band's top"}, "ground_state": {"method": "r²SCAN", "program": "dft", "energy_above_hull_meV_per_atom": 0, "magnetic_order": "none"}, "notes_on_the_results": {"notes": ["The same calculation in plain r²SCAN gives 528.83 eV. Part of that difference is the core's own, and alike in all of the element's crystals."]}, "run_times": {"this_property": ["HSE06 single point (10 atoms, 32 k-points): 7 s on 16 vCPUs (Intel Xeon).", "r²SCAN DFPT permittivity and Born charges with their ground state (10 atoms, 81 k-points, further k-points of its own for the field's response): 8 s on 16 vCPUs (Intel Xeon).", "pydefect, image-charge correction: 2 s on 4 vCPUs (AMD EPYC).", "HSE06 ΔSCF core-level binding energy from a ground state and a spin-polarised core-hole run (80 atoms, 4 k-points): 21 min on 32 vCPUs (Intel Xeon).", "r²SCAN single point (10 atoms, 32 k-points): 6 s on 4 vCPUs (Intel Xeon).", "r²SCAN ΔSCF core-level binding energy from a ground state and a spin-polarised core-hole run (80 atoms, 4 k-points): 97 s on 16 vCPUs (Intel Xeon).", "Together these used 11 vCPU-hours."]}}